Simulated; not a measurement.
{"material": "amorphous SiO₂/largely crystalline HfO₂ with an oxide layer of 50% Lu and 50% Pa", "family": "dipole layers between amorphous silica and largely crystalline hafnia", "design": {"dopant": "Lu", "codopant": "Pa", "share": 50}, "added_cations_1e14_per_cm2": {"Lu": 3.63, "Pa": 3.63}, "method": "Learned potentials made this structure. NEP89 quenched the two films, and PET-MAD relaxed them, and then, with every mass set to 25 u, melted the middle of the stack at 5000 K, held it at 3200 K for 4.5 ps, cooled it to 1400 K in 9 ps and then to 100 K, and relaxed it. r²SCAN at 500 eV (PAW, Γ point, dipole correction) then relaxed it for up to 12 steps, towards 0.12 eV/Å. Atoms tagged 0 stayed where the potentials put them, and those tagged 2 moved as one body. The undoped stacks' and crystalline oxides' values were calculated beforehand in the DFT code, with the same PAW files. A threshold shift is the vacuum step of a blank, which is the same stack with a layer of HfO₂, less this stack's.", "check_against_measurements": "This method missed its check: for six elements, differences between mean shifts were 0.32 V off, where 0.25 was allowed and predicting no change gives 0.44. That supports a large change's direction, and not its size. The other quantities are unchecked. No measured shift was compared for Lu. No measured shift was compared for Pa.", "limits": "There is no silicon channel, gate metal or fixed charge, and the layer was put at the interface by hand. The potentials have no explicit long-range electrostatics. PET-MAD's energies favour large dipoles more than r²SCAN's do, so it probably exaggerates differences between layers. The slab's free faces can set its gap. The melt's height is fixed by an assumed volume for each oxide, which the added thickness mostly repeats.", "note": "This is one small glass. Its step scatters from glass to glass by 0.6 to 1.2 V, depending on the layer, so only the mean of many is a prediction. A state's shares are as the DFT code divides it among the atoms, and another division would give other shares.", "zero_of_the_shifts": "The blank only adds HfO₂ to HfO₂, which should shift nothing, yet its vacuum step lies 0.26 ± 0.05 V from that of the stack with no layer, for an unknown cause. So the zero of these shifts is unsure by about that much, and those from the blank were mostly more negative than the measured ones.", "threshold_shift_of_all_cells_V": {"mean": 0.011, "standard_error": 0.061, "cells": 128, "mean_from_the_stack_with_no_layer": 0.276}, "r2SCAN": {"vacuum_step_hafnia_less_silica_eV": -1.851, "slab_gap_eV": 2.995, "highest_filled_state_shares": {"O": 0.92, "Si": 0.03, "Hf": 0.0, "Lu": 0.04, "Pa": 0.0}, "lowest_empty_state_shares": {"O": 0.12, "Si": 0.0, "Hf": 0.01, "Lu": 0.0, "Pa": 0.87}, "threshold_shift_V": 0.585, "largest_force_left_eV_per_angstrom": 0.046, "dopants": {"Lu": {"effective_coordination_number": 5.59, "oxygen_bond_angstrom": 2.225, "share_of_its_oxygens_on_Si": 0.55, "share_of_its_oxygens_on_Hf": 0.5}, "Pa": {"effective_coordination_number": 5.16, "oxygen_bond_angstrom": 2.168, "share_of_its_oxygens_on_Si": 0.11, "share_of_its_oxygens_on_Hf": 0.67}}, "Si_O_Si_bridges": 40, "oxygens_on_one_Si": 16, "O_O_bonds": 0}, "structure_from_the_learned_potentials": {"cell_angstrom": [10.5, 10.5, 29.0], "elements": "O O Si O O O O O O Si Si O Si Si Si O O O Si O O O Si O O O Si Si O O Si O O O Si O Si O O Si O O O O O Si O Si O Si Si O O Si Si Si O O O O O Si O O O O Si Si O O O O Hf O O Hf Hf O O Hf O O O Hf O O O O O O O O O Hf O O O Hf Hf O O Hf O Hf O O Hf O Hf O Hf O O O Hf O Hf Hf O O O O O Hf Hf O Hf Hf Hf Hf O O O O O O Hf O O O O Hf O O O O Lu O Lu Pa O O O O O O Pa Pa O Lu Pa O O Lu O O O O", "tags": "011110111000001011111011111000010110111000100010011000110110111011010101211221211111222112112222112221111222212121111222221121121111112211222222111111111111111111111111", "positions_angstrom": [[4.499, 5.243, 7.888], [2.018, 2.827, 9.565], [7.115, 8.892, 14.164], [4.554, 4.212, 13.589], [0.32, 7.909, 14.162], [5.368, 9.921, 7.718], [1.262, 5.468, 15.024], [9.735, 10.411, 10.398], [2.354, 0.629, 11.012], [0.792, 3.009, 8.538], [7.914, 2.068, 6.264], [8.447, 5.785, 8.397], [2.76, 0.124, 5.524], [0.438, 2.083, 5.754], [7.673, 6.603, 9.612], [2.792, 8.955, 5.11], [8.966, 2.83, 13.791], [4.638, 10.382, 12.028], [0.116, 9.218, 15.181], [7.871, 5.714, 10.917], [9.661, 8.129, 11.939], [0.823, 3.657, 5.369], [2.027, 7.515, 10.763], [6.07, 0.98, 9.715], [8.487, 8.068, 9.664], [4.568, 4.98, 10.729], [2.032, 2.187, 11.059], [3.788, 9.513, 7.911], [1.086, 4.467, 7.82], [6.609, 2.054, 5.259], [2.963, 7.455, 5.941], [3.638, 9.54, 9.507], [4.731, 3.863, 5.634], [2.746, 3.664, 16.349], [4.556, 5.964, 9.41], [4.02, 1.155, 5.105], [10.46, 6.99, 12.796], [6.973, 4.852, 14.083], [8.015, 2.1, 16.477], [8.201, 5.135, 6.94], [9.337, 1.757, 5.511], [6.716, 5.608, 6.371], [0.481, 2.121, 11.575], [8.079, 3.522, 6.968], [2.84, 0.066, 7.143], [6.01, 0.874, 8.133], [6.012, 6.769, 9.378], [5.057, 2.26, 5.791], [9.622, 5.495, 6.17], [9.737, 1.566, 10.638], [4.553, 3.874, 11.907], [3.342, 8.028, 7.418], [1.396, 0.926, 5.063], [5.08, 5.308, 6.359], [3.462, 9.984, 11.031], [7.554, 6.109, 15.069], [7.493, 1.018, 7.454], [3.229, 2.965, 11.805], [2.267, 6.934, 16.813], [1.676, 6.366, 5.958], [3.153, 6.787, 9.82], [5.86, 3.65, 14.516], [9.927, 2.585, 9.349], [4.261, 6.503, 5.56], [0.78, 8.228, 9.927], [1.48, 2.765, 13.978], [0.707, 5.04, 6.307], [9.777, 8.744, 10.434], [0.707, 1.94, 7.336], [1.307, 6.604, 11.913], [5.08, 1.998, 7.404], [6.004, 3.178, 11.779], [9.145, 4.779, 22.398], [6.322, 6.612, 16.003], [5.723, 7.366, 19.091], [3.894, 2.192, 23.503], [7.394, 2.193, 23.505], [1.668, 9.602, 15.64], [5.642, 6.142, 23.878], [8.217, 1.264, 14.738], [2.167, 10.287, 20.276], [3.613, 0.559, 14.804], [9.196, 10.311, 20.244], [9.269, 8.828, 18.592], [0.39, 8.916, 22.122], [9.146, 3.337, 23.927], [3.893, 8.915, 22.119], [7.423, 9.81, 18.33], [0.396, 10.039, 18.307], [3.897, 6.193, 21.919], [9.086, 7.524, 20.158], [9.099, 4.98, 20.296], [7.388, 8.914, 22.12], [9.138, 10.028, 22.405], [7.391, 6.195, 21.919], [9.139, 0.893, 23.877], [2.14, 5.223, 20.162], [0.204, 6.117, 19.866], [5.641, 10.031, 22.408], [7.398, 3.665, 22.111], [2.142, 3.334, 23.921], [0.499, 0.972, 19.731], [4.391, 8.501, 16.391], [0.065, 3.941, 14.397], [4.181, 2.662, 18.81], [0.394, 6.196, 21.918], [5.646, 4.781, 22.396], [5.642, 0.896, 23.884], [0.39, 7.438, 23.508], [0.176, 4.884, 18.151], [3.892, 7.439, 23.508], [4.015, 5.2, 18.087], [9.137, 8.583, 23.932], [5.731, 4.966, 20.17], [5.702, 3.873, 18.149], [2.926, 7.843, 19.551], [7.501, 6.238, 19.642], [0.392, 2.192, 23.502], [2.141, 6.139, 23.874], [3.896, 3.663, 22.109], [2.142, 0.893, 23.875], [0.389, 0.944, 21.918], [0.448, 7.506, 18.468], [7.367, 0.755, 19.731], [7.388, 7.439, 23.509], [1.987, 2.399, 20.191], [8.999, 3.398, 17.593], [2.141, 10.026, 22.403], [6.304, 8.307, 17.226], [4.095, 6.302, 19.783], [7.084, 9.488, 15.687], [9.816, 8.544, 16.407], [7.959, 7.456, 14.188], [1.737, 1.592, 17.822], [3.899, 0.944, 21.92], [2.141, 8.582, 23.93], [3.783, 0.954, 19.816], [3.401, 7.036, 14.13], [7.389, 0.945, 21.921], [0.394, 3.664, 22.107], [5.639, 8.586, 23.937], [2.145, 4.778, 22.396], [9.142, 6.141, 23.876], [5.644, 3.339, 23.922], [9.594, 2.24, 19.062], [9.787, 5.516, 13.064], [1.743, 1.522, 15.595], [2.767, 8.656, 11.72], [6.428, 1.039, 11.729], [2.15, 3.564, 18.415], [8.864, 5.397, 15.749], [7.584, 10.219, 13.309], [6.38, 2.168, 14.147], [0.004, 3.07, 16.225], [5.589, 0.062, 20.308], [8.032, 7.319, 17.899], [3.766, 9.16, 14.336], [2.383, 8.928, 17.898], [5.639, 8.476, 13.679], [0.079, 6.492, 16.535], [3.337, 5.58, 15.54], [5.472, 3.88, 16.07], [7.518, 4.782, 18.152], [8.032, 4.1, 12.148], [6.806, 2.372, 18.867], [10.026, 0.178, 14.802], [3.883, 10.299, 18.203], [8.367, 2.025, 11.329]]}, "structure_after_r2SCAN": {"cell_angstrom": [10.5, 10.5, 29.0], "elements": "O O Si O O O O O O Si Si O Si Si Si O O O Si O O O Si O O O Si Si O O Si O O O Si O Si O O Si O O O O O Si O Si O Si Si O O Si Si Si O O O O O Si O O O O Si Si O O O O Hf O O Hf Hf O O Hf O O O Hf O O O O O O O O O Hf O O O Hf Hf O O Hf O Hf O O Hf O Hf O Hf O O O Hf O Hf Hf O O O O O Hf Hf O Hf Hf Hf Hf O O O O O O Hf O O O O Hf O O O O Lu O Lu Pa O O O O O O Pa Pa O Lu Pa O O Lu O O O O", "tags": "011110111000001011111011111000010110111000100010011000110110111011010101211221211111222112112222112221111222212121111222221121121111112211222222111111111111111111111111", "positions_angstrom": [[4.499, 5.243, 7.888], [2.036, 2.767, 9.534], [7.345, 8.713, 13.985], [4.745, 4.126, 13.51], [0.513, 7.702, 14.042], [5.368, 9.921, 7.718], [1.554, 5.243, 14.867], [9.872, 10.36, 10.335], [2.443, 0.64, 11.127], [0.792, 3.009, 8.538], [7.914, 2.068, 6.264], [8.447, 5.785, 8.397], [2.76, 0.124, 5.524], [0.438, 2.083, 5.754], [7.713, 6.618, 9.604], [2.792, 8.955, 5.11], [9.173, 2.714, 13.656], [4.718, 10.224, 12.019], [0.337, 9.051, 15.011], [7.909, 5.736, 10.914], [9.807, 8.039, 11.865], [0.823, 3.657, 5.369], [2.106, 7.487, 10.67], [6.034, 0.973, 9.713], [8.553, 8.066, 9.64], [4.687, 5.019, 10.7], [2.094, 2.191, 11.055], [3.788, 9.513, 7.911], [1.086, 4.467, 7.82], [6.609, 2.054, 5.259], [2.963, 7.455, 5.941], [3.604, 9.558, 9.498], [4.731, 3.863, 5.634], [3.011, 3.448, 16.169], [4.641, 5.984, 9.376], [4.02, 1.155, 5.105], [10.598, 6.848, 12.657], [7.196, 4.695, 13.923], [8.27, 1.906, 16.294], [8.201, 5.135, 6.94], [9.337, 1.757, 5.511], [6.716, 5.608, 6.371], [0.52, 2.121, 11.521], [8.079, 3.522, 6.968], [2.84, 0.066, 7.143], [6.01, 0.874, 8.133], [6.071, 6.811, 9.339], [5.057, 2.26, 5.791], [9.622, 5.495, 6.17], [9.806, 1.5, 10.58], [4.691, 3.861, 11.808], [3.342, 8.028, 7.418], [1.396, 0.926, 5.063], [5.08, 5.308, 6.359], [3.494, 9.953, 11.03], [7.797, 5.935, 14.911], [7.493, 1.018, 7.454], [3.333, 3.011, 11.693], [2.503, 6.76, 16.642], [1.676, 6.366, 5.958], [3.262, 6.811, 9.763], [6.083, 3.501, 14.345], [9.923, 2.597, 9.343], [4.261, 6.503, 5.56], [0.869, 8.193, 9.829], [1.709, 2.53, 13.772], [0.707, 5.04, 6.307], [9.88, 8.697, 10.37], [0.707, 1.94, 7.336], [1.418, 6.481, 11.744], [5.08, 1.998, 7.404], [6.123, 3.144, 11.658], [9.449, 4.587, 22.183], [6.562, 6.424, 15.85], [6.001, 7.166, 18.914], [4.197, 2.0, 23.288], [7.697, 2.001, 23.29], [1.894, 9.437, 15.445], [5.946, 5.949, 23.663], [8.458, 1.114, 14.531], [2.462, 10.081, 20.036], [3.899, 0.371, 14.707], [9.5, 10.102, 20.043], [9.537, 8.634, 18.405], [0.693, 8.723, 21.907], [9.45, 3.144, 23.712], [4.197, 8.722, 21.904], [7.697, 9.62, 18.145], [0.673, 9.842, 18.105], [4.201, 6.001, 21.704], [9.368, 7.309, 19.958], [9.394, 4.773, 20.086], [7.691, 8.721, 21.905], [9.442, 9.835, 22.19], [7.695, 6.002, 21.704], [9.443, 0.701, 23.662], [2.429, 5.022, 19.954], [0.488, 5.924, 19.656], [5.945, 9.839, 22.193], [7.702, 3.472, 21.896], [2.446, 3.142, 23.706], [0.784, 0.79, 19.515], [4.594, 8.275, 16.203], [0.323, 3.747, 14.203], [4.442, 2.468, 18.589], [0.698, 6.003, 21.703], [5.95, 4.589, 22.181], [5.946, 0.704, 23.669], [0.694, 7.246, 23.293], [0.463, 4.696, 17.948], [4.196, 7.247, 23.293], [4.263, 5.007, 17.879], [9.441, 8.39, 23.717], [6.01, 4.763, 19.956], [5.978, 3.672, 17.96], [3.235, 7.648, 19.307], [7.789, 6.033, 19.425], [0.696, 1.999, 23.286], [2.445, 5.947, 23.659], [4.2, 3.471, 21.894], [2.445, 0.7, 23.66], [0.693, 0.752, 21.703], [0.74, 7.342, 18.291], [7.677, 0.575, 19.524], [7.692, 7.246, 23.294], [2.278, 2.215, 19.98], [9.279, 3.196, 17.393], [2.445, 9.834, 22.188], [6.53, 8.131, 17.058], [4.376, 6.109, 19.584], [7.292, 9.279, 15.516], [10.068, 8.38, 16.257], [8.195, 7.278, 14.022], [1.972, 1.396, 17.662], [4.203, 0.752, 21.705], [2.445, 8.39, 23.715], [4.092, 0.757, 19.594], [3.633, 6.865, 13.981], [7.693, 0.752, 21.706], [0.698, 3.472, 21.892], [5.942, 8.393, 23.722], [2.449, 4.586, 22.181], [9.446, 5.949, 23.661], [5.948, 3.146, 23.708], [9.819, 2.005, 18.864], [9.974, 5.352, 12.904], [2.058, 1.368, 15.429], [2.783, 8.619, 11.695], [6.487, 0.968, 11.711], [2.442, 3.384, 18.214], [9.116, 5.223, 15.567], [7.777, 10.064, 13.149], [6.584, 2.016, 13.955], [0.271, 2.882, 16.028], [5.894, -0.119, 20.104], [8.289, 7.134, 17.707], [4.013, 8.994, 14.138], [2.617, 8.769, 17.717], [5.874, 8.297, 13.491], [0.334, 6.319, 16.328], [3.612, 5.454, 15.421], [5.728, 3.704, 15.903], [7.797, 4.572, 17.949], [8.216, 4.019, 11.989], [7.045, 2.172, 18.683], [10.224, -0.016, 14.593], [4.181, 10.081, 18.003], [8.423, 1.879, 11.28]]}, "run_times": ["melt and quench of 2 cells with the learned potential PET-MAD, 64 runs (168 atoms): 2,762 to 5,632 s each on 4 vCPUs (AMD EPYC, Intel Xeon).", "r²SCAN relaxation, 128 runs (168 atoms): 359 to 2,607 s each on 16 vCPUs (AMD EPYC, Intel Xeon).", "HSE06 single point, 4 runs (168 atoms): 468 to 1,078 s each on 16 vCPUs (AMD EPYC, Intel Xeon)."]}